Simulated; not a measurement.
{"formula": "ZnInGaO4", "crystal": "ordered InGaZnO4", "space_group": "R3m", "property": "how much a point defect lowers the lattice thermal conductivity", "of": {"defect": "Er on Zn's site", "site": "3a (0, 0, -0.0004)", "charge": 1, "unpaired_electrons": 0, "guest's_distance_from_that_site_in_r²SCAN_Å": 0.02, "masses_amu": {"Er": 167.3, "Zn": 65.4}, "1e20_per_cm3_as_percent_of_the_atoms": 0.12}, "series": ["Defects on Zn's site in ordered InGaZnO4, at a charge of +1, as scatterers of heat", "Er on Zn's site in ordered InGaZnO4, at each charge, as a scatterer of heat", "Er on Zn's site in different crystals, at a charge of +1, as a scatterer of heat"], "method": {"programs": "VASP 6.6.1 for the forces, phono3py 4.13 for three-phonon scattering and the Boltzmann equation, FourPhonon 1.3 for four-phonon scattering, and our own scripts for the sum over the three lowest branches, isotope scattering (by Tamura's formula), relaxations, force constants and T-matrix", "steps": ["The defect's spin and starting structure were taken from a separate search of ours in VASP, among several structures. By that search's energies in r²SCAN, set against HSE06's band edges, this is its stable charge for Fermi levels from 0 to 3 eV above the valence-band top, in a gap of 3.03 eV.", "It was relaxed in r²SCAN in supercells of 63 and 175 sites, and from r²SCAN's structure in HSE06 and in PBEsol in 63, each at that method's own lattice constants, in a uniform background charge. Its distances and stretching constants are given for the large supercell in r²SCAN, and for the small one in the other two.", "In each of those, force constants were calculated for the guest and its first neighbours, and for any far-moved or spin-bearing atoms and their neighbours, by moves of ±0.02 Å, with symmetry used for equivalent atoms. In r²SCAN's small supercell that was done for the nearest 15 atoms, out to about the second neighbours, and every method takes the outer ones' part from there. HSE06 and PBEsol take the change from the small supercell to the large one from r²SCAN. Further out, to about 9 Å, the change in the force constants comes from the defect's strain and the pure crystal's third-order constants.", "Each phonon's rate of scattering is the T-matrix's, which holds to all orders for one defect in an endless crystal (after Mingo and others, 2010). It's averaged over the defect's orientations, multiplied by the concentration, and added to the phonon's other rates. A rate that is given for a frequency is a weighted mean over the phonons within about 12% of it, each scaled to it as the fourth power (or within about 20% and as the square, for the pure crystal's). So near a sharp resonance it can be far from the rate at that very frequency. Mass and bonds interfere, so their separate parts don't add up to the whole. A resonance here is a frequency at which one scattering channel's phase shift rises through an odd multiple of π/2, where that channel scatters as strongly as it can. It may be sharp or very broad, and is counted only if the shift goes on by at least 0.1π before it falls back. The shifts are found with the crystal's spectrum smoothed over about 0.2% of its highest frequency, so a resonance that needs a sharper feature of that spectrum, such as a flat band's edge, isn't counted. In 200 tests on coarser grids of frequencies and wavevectors, 96% gave the same result within 3%. In the others the lowest resonance moved by up to 60%, or was found on only one grid.", "The pure crystal was relaxed in each method, at 0 K and with no thermal expansion. HSE06's was relaxed in r²SCAN with the hybrid's change in the forces and stress added, as found in a supercell of 63 atoms.", "Its harmonic force constants come from moving each atom by ±0.02 Å, in r²SCAN in a supercell of 224 atoms. HSE06's and PBEsol's are those, plus the method's own difference from r²SCAN in 63 atoms. Each supercell has one k-point, away from Γ, and a cutoff of 420 eV. The dipoles' long-range part has VASP's Born charges in PBEsol, and the electronic permittivity in r²SCAN from our DFT code. It's multiplied by 1.07 in HSE06 and 0.89 in PBEsol, as fitted to their distant force constants.", "Its third- and fourth-order constants were fitted to the forces in small, randomly shaken supercells, in r²SCAN and in PBEsol. HSE06 has no fit of its own. It takes r²SCAN's, with the third order multiplied by 0.97, the ratio of the two methods' cubic forces in one shaken supercell.", "The conductivity is the lattice's alone, with three-phonon, four-phonon and natural isotope scattering, and is a mean over directions unless one is named. Relaxation times were summed over a mesh of 4,761 wavevectors, except in the three lowest branches, which our own script summed over 6,000 distinct ones that crowd towards Γ. There the three- and four-phonon rates are interpolated, with the three-phonon ones near Γ calculated on meshes two and four times as fine. For longer waves than were calculated, both are taken to fall as the square of the frequency. What the full solution of the Boltzmann equation adds to the relaxation times' result was taken from a mesh of 729 wavevectors, and the tunnelling between branches was added."], "known_error": "This method missed our pass mark against measurements at 300 K. For 11 impurities that give few free carriers, r²SCAN's added thermal resistivity is typically off by a factor of 1.6, either way, where the mark was 1.5. The worst three are off by 2.5 to 3, and the conductivity itself typically by 22%. Of 21 pairs of their samples that differ clearly, 15 are in the right order. A twelfth impurity gave no result. No oxide is in that check. It's much worse for dopants that give free carriers. For five in Si, 3C-SiC and GaN, the measured added resistivity is typically four times r²SCAN's, and can be far more, probably because the carriers' own scattering is left out. So these values aren't those of a crystal with that many free carriers. The change in the force constants is cut off beyond the nearest atoms, in every method alike. Against r²SCAN's own forces for a frozen sound wave, on ten dopants, that put the bonds' part of the scattering off by about 10% in the middle of the acoustic band, and by a typical factor of 1.5 (2.7 at worst) at the lowest frequencies tested, either way. Against published calculations of 12 defects, r²SCAN's added resistivity is within 40% for nine. For three shallow dopants it's about two to four times smaller than theirs, which we haven't explained."}, "results": {"r²SCAN": {"mean_conductivity_at_300_K_without_free_carriers_W_per_m_K": {"pure": 24.6, "1e17 per cm³": 24.6, "1e18 per cm³": 24.5, "1e19 per cm³": 23.3, "1e20 per cm³": 18.3, "1e21 per cm³": 10.2}, "defects_per_cm3_that_lower_it_by": {"a tenth": 2.2e+19, "half": 5.4e+20}, "with_1e20_defects_per_cm3": {"fall_at_300_K_percent": 26, "added_thermal_resistivity_at_300_K_m_K_per_kW": 14, "conductivity_at_300_K_with_part_of_the_scattering_W_per_m_K": {"the change of mass alone": 20.0, "the change of the bonds alone": 21.9}, "other_conductivities_W_per_m_K": {"across c, at 300 K": {"pure": 27.8, "with_defects": 20.3}, "along c, at 300 K": {"pure": 18.2, "with_defects": 14.4}, "at 200 K": {"pure": 43.5, "with_defects": 28.6}, "at 400 K": {"pure": 17.2, "with_defects": 13.7}, "at 600 K": {"pure": 10.6, "with_defects": 9.03}, "with boundaries that limit free paths to 20 nm, at 300 K": {"pure": 5.76, "with_defects": 4.96}, "with boundaries that limit free paths to 100 nm, at 300 K": {"pure": 10.4, "with_defects": 7.87}, "with boundaries that limit free paths to 1000 nm, at 300 K": {"pure": 17.0, "with_defects": 11.8}}, "below_which_half_of_the_heat_is_carried_by_relaxation_times_at_300_K": {"frequency_THz": {"pure": 1.7}, "free_path_nm": {"pure": 180}}, "mean_scattering_rates_of_phonons_at_300_K_per_ns": {"0.5 THz": {"by_the_defects": 0.055, "by_their_mass_alone": 0.014, "by_their_bonds_alone": 0.037, "in_the_pure_crystal": 1.8}, "1 THz": {"by_the_defects": 1.2, "by_their_mass_alone": 0.29, "by_their_bonds_alone": 0.56, "in_the_pure_crystal": 8.0}, "1.5 THz": {"by_the_defects": 17, "by_their_mass_alone": 2.5, "by_their_bonds_alone": 4.6, "in_the_pure_crystal": 21}, "2 THz": {"by_the_defects": 79, "by_their_mass_alone": 23, "by_their_bonds_alone": 6.0, "in_the_pure_crystal": 37}, "3 THz": {"by_the_defects": 65, "by_their_mass_alone": 43, "by_their_bonds_alone": 45, "in_the_pure_crystal": 130}, "4 THz": {"by_the_defects": 47, "by_their_mass_alone": 43, "by_their_bonds_alone": 15, "in_the_pure_crystal": 170}}}, "lowest_resonance": {"frequency_THz": 2.4}, "the_guest's_neighbours": [{"to": "4 O", "distance_Å": 2.12, "stretching_constant_eV_per_Å2": 10.1}, {"to": "1 O", "distance_Å": 2.38, "stretching_constant_eV_per_Å2": 1.6}], "Zn's_neighbours_in_the_pure_crystal": [{"to": "1 O", "distance_Å": 1.97, "stretching_constant_eV_per_Å2": 5.5}, {"to": "3 O", "distance_Å": 2.0, "stretching_constant_eV_per_Å2": 4.9}, {"to": "1 O", "distance_Å": 2.52, "stretching_constant_eV_per_Å2": -0.7}], "principal_stiffnesses_against_moving_that_atom_alone_eV_per_Å2": {"Er": [19.9, 19.9, 22.3], "Zn in the pure crystal": [10.4, 10.4, 11.0]}}, "HSE06": {"mean_conductivity_at_300_K_without_free_carriers_W_per_m_K": {"pure": 25.5, "1e17 per cm³": 25.5, "1e18 per cm³": 25.3, "1e19 per cm³": 24.2, "1e20 per cm³": 19.1, "1e21 per cm³": 10.9}, "defects_per_cm3_that_lower_it_by": {"a tenth": 2.3e+19, "half": 5.9e+20}, "with_1e20_defects_per_cm3": {"fall_at_300_K_percent": 25, "added_thermal_resistivity_at_300_K_m_K_per_kW": 13, "conductivity_at_300_K_with_part_of_the_scattering_W_per_m_K": {"the change of mass alone": 20.6, "the change of the bonds alone": 22.9}, "other_conductivities_W_per_m_K": {"across c, at 300 K": {"pure": 28.7, "with_defects": 21.0}, "along c, at 300 K": {"pure": 19.1, "with_defects": 15.3}, "at 200 K": {"pure": 44.8, "with_defects": 29.8}, "at 400 K": {"pure": 17.8, "with_defects": 14.2}, "at 600 K": {"pure": 11.0, "with_defects": 9.41}, "with boundaries that limit free paths to 20 nm, at 300 K": {"pure": 5.88, "with_defects": 5.05}, "with boundaries that limit free paths to 100 nm, at 300 K": {"pure": 10.7, "with_defects": 8.06}, "with boundaries that limit free paths to 1000 nm, at 300 K": {"pure": 17.4, "with_defects": 12.2}}, "below_which_half_of_the_heat_is_carried_by_relaxation_times_at_300_K": {"frequency_THz": {"pure": 1.7}, "free_path_nm": {"pure": 180}}, "mean_scattering_rates_of_phonons_at_300_K_per_ns": {"0.5 THz": {"by_the_defects": 0.045, "by_their_mass_alone": 0.013, "by_their_bonds_alone": 0.029, "in_the_pure_crystal": 1.7}, "1 THz": {"by_the_defects": 0.93, "by_their_mass_alone": 0.26, "by_their_bonds_alone": 0.43, "in_the_pure_crystal": 8.2}, "1.5 THz": {"by_the_defects": 12, "by_their_mass_alone": 2.2, "by_their_bonds_alone": 3.3, "in_the_pure_crystal": 20}, "2 THz": {"by_the_defects": 51, "by_their_mass_alone": 17, "by_their_bonds_alone": 4.6, "in_the_pure_crystal": 35}, "3 THz": {"by_the_defects": 61, "by_their_mass_alone": 40, "by_their_bonds_alone": 41, "in_the_pure_crystal": 120}, "4 THz": {"by_the_defects": 51, "by_their_mass_alone": 46, "by_their_bonds_alone": 16, "in_the_pure_crystal": 170}}}, "lowest_resonance": {"frequency_THz": 2.5}, "the_guest's_neighbours": [{"to": "3 O", "distance_Å": 2.11, "stretching_constant_eV_per_Å2": 10.8}, {"to": "1 O", "distance_Å": 2.11, "stretching_constant_eV_per_Å2": 9.7}, {"to": "1 O", "distance_Å": 2.38, "stretching_constant_eV_per_Å2": 1.3}], "Zn's_neighbours_in_the_pure_crystal": [{"to": "1 O", "distance_Å": 1.98, "stretching_constant_eV_per_Å2": 5.2}, {"to": "3 O", "distance_Å": 2.0, "stretching_constant_eV_per_Å2": 4.9}, {"to": "1 O", "distance_Å": 2.54, "stretching_constant_eV_per_Å2": -0.8}], "principal_stiffnesses_against_moving_that_atom_alone_eV_per_Å2": {"Er": [21.0, 21.0, 22.0], "Zn in the pure crystal": [10.7, 10.7, 10.9]}}, "PBEsol": {"mean_conductivity_at_300_K_without_free_carriers_W_per_m_K": {"pure": 23.3, "1e17 per cm³": 23.3, "1e18 per cm³": 23.2, "1e19 per cm³": 22.1, "1e20 per cm³": 17.5, "1e21 per cm³": 9.84}, "defects_per_cm3_that_lower_it_by": {"a tenth": 2.3e+19, "half": 5.7e+20}, "with_1e20_defects_per_cm3": {"fall_at_300_K_percent": 25, "added_thermal_resistivity_at_300_K_m_K_per_kW": 14, "conductivity_at_300_K_with_part_of_the_scattering_W_per_m_K": {"the change of mass alone": 19.0, "the change of the bonds alone": 20.8}, "other_conductivities_W_per_m_K": {"across c, at 300 K": {"pure": 26.2, "with_defects": 19.3}, "along c, at 300 K": {"pure": 17.5, "with_defects": 13.8}, "at 200 K": {"pure": 41.0, "with_defects": 27.3}, "at 400 K": {"pure": 16.3, "with_defects": 13.0}, "at 600 K": {"pure": 10.2, "with_defects": 8.7}, "with boundaries that limit free paths to 20 nm, at 300 K": {"pure": 5.48, "with_defects": 4.72}, "with boundaries that limit free paths to 100 nm, at 300 K": {"pure": 9.81, "with_defects": 7.48}, "with boundaries that limit free paths to 1000 nm, at 300 K": {"pure": 16.0, "with_defects": 11.3}}, "below_which_half_of_the_heat_is_carried_by_relaxation_times_at_300_K": {"frequency_THz": {"pure": 1.6}, "free_path_nm": {"pure": 190}}, "mean_scattering_rates_of_phonons_at_300_K_per_ns": {"0.5 THz": {"by_the_defects": 0.058, "by_their_mass_alone": 0.015, "by_their_bonds_alone": 0.037, "in_the_pure_crystal": 1.9}, "1 THz": {"by_the_defects": 1.4, "by_their_mass_alone": 0.32, "by_their_bonds_alone": 0.6, "in_the_pure_crystal": 8.4}, "1.5 THz": {"by_the_defects": 18, "by_their_mass_alone": 2.9, "by_their_bonds_alone": 4.5, "in_the_pure_crystal": 22}, "2 THz": {"by_the_defects": 89, "by_their_mass_alone": 32, "by_their_bonds_alone": 6.2, "in_the_pure_crystal": 40}, "3 THz": {"by_the_defects": 68, "by_their_mass_alone": 52, "by_their_bonds_alone": 42, "in_the_pure_crystal": 120}, "4 THz": {"by_the_defects": 43, "by_their_mass_alone": 34, "by_their_bonds_alone": 16, "in_the_pure_crystal": 190}}}, "lowest_resonance": {"frequency_THz": 2.3}, "the_guest's_neighbours": [{"to": "3 O", "distance_Å": 2.11, "stretching_constant_eV_per_Å2": 10.1}, {"to": "1 O", "distance_Å": 2.11, "stretching_constant_eV_per_Å2": 10.5}, {"to": "1 O", "distance_Å": 2.37, "stretching_constant_eV_per_Å2": 1.6}], "Zn's_neighbours_in_the_pure_crystal": [{"to": "1 O", "distance_Å": 1.97, "stretching_constant_eV_per_Å2": 5.4}, {"to": "3 O", "distance_Å": 2.0, "stretching_constant_eV_per_Å2": 4.7}, {"to": "1 O", "distance_Å": 2.52, "stretching_constant_eV_per_Å2": -0.7}], "principal_stiffnesses_against_moving_that_atom_alone_eV_per_Å2": {"Er": [19.4, 19.4, 21.5], "Zn in the pure crystal": [10.0, 10.0, 10.5]}}}, "agreement": "At 300 K, 1e20 of these defects per cm³ lower the mean conductivity by 26% in r²SCAN, 25% in HSE06 and 25% in PBEsol. So the methods agree closely on the added resistivity, whose largest value is 1.10 times the smallest. Beside that of the Zn that it replaces, the guest's mean stiffness is 95% higher in r²SCAN, 98% higher in HSE06 and 98% higher in PBEsol. In every method the change of mass alone scatters more than that of the bonds. The lowest resonance is at 2.4 THz in r²SCAN, 2.5 THz in HSE06 and 2.3 THz in PBEsol.", "structure": {"host": {"cell_in_Å": {"r²SCAN": {"a": 3.317, "c": 25.809}, "HSE06": {"a": 3.313, "c": 25.837}, "PBEsol": {"a": 3.317, "c": 25.791}}, "sites_in_r²SCAN": [["Zn", "3a", 0.0, 0.0, -0.0004], ["In", "3a", 0.0, 0.0, 0.2153], ["Ga", "3a", 0.0, 0.0, 0.4313], ["O", "3a", 0.0, 0.0, 0.0973], ["O", "3a", 0.0, 0.0, 0.3548], ["O", "3a", 0.0, 0.0, 0.507], ["O", "3a", 0.0, 0.0, 0.9232]], "starting_structure": "a calculated one from the Materials Project"}, "the_guest's_place_in_r²SCAN_as_fractions_of_the_cell": [0.0, 0.0, 0.0], "nearby_atoms_in_r²SCAN_in_Å_from_the_guest_with_x_along_a_and_y_in_the_plane_of_a_and_b": [["Er", 0.0, 0.0, 0.0], ["O", 0.0, 0.0, -2.11], ["O", -1.77, -1.02, 0.56], ["O", 0.0, 2.04, 0.56], ["O", 1.77, -1.02, 0.56], ["O", 0.0, 0.0, 2.39], ["Ga", -1.7, -0.98, 2.57], ["Ga", 0.0, 1.96, 2.57], ["Ga", 1.7, -0.98, 2.57], ["Zn", 1.7, -2.94, -0.04], ["Zn", 1.7, 2.94, -0.04], ["Zn", -1.7, 2.94, -0.04], ["Zn", 3.4, 0.0, -0.04], ["Zn", -3.4, 0.0, -0.04], ["Zn", -1.7, -2.95, -0.04]]}, "notes": {"on all the methods": ["These values are for this defect alone, spread at random, with no clusters or precipitates. The higher concentrations may be far more than the crystal can dissolve.", "A charged defect comes with free carriers or with other defects that balance its charge, and their own scattering is left out, as is any heat that carriers conduct. For a shallow dopant, the free carriers can scatter more than the dopant does.", "The charge's pull on the ions is included only within the supercell. In 16 tests in r²SCAN, carrying it on to 11 Å by Coulomb's law typically raised the added resistivity by about 10% (from −4 to +21%), so it's probably a little low here, unless other charges screen that pull. The rates at the lowest frequencies typically rose by half, and at most nearly threefold, while some others fell. In 56 more tests it moved the lowest resonance by over 10% in about a tenth, and at most by a factor of two.", "The 4f electrons of Er are held in the core, as many as Er³⁺ has.", "In r²SCAN the defect has less symmetry in the small supercell than in the large one. So where HSE06 and PBEsol split neighbours or stiffnesses that are alike in r²SCAN, that's probably their small supercell's doing.", "Spin–orbit coupling is left out.", "In r²SCAN, the added resistivity at 1e20 per cm³ changes by under 0.1% without the finest mesh of wavevectors, by relaxation times, and by 0.96% if the second neighbours' own force constants come from the strain alone.", "The real material's atoms are disordered, which scatters phonons strongly. This ordered model conducts much better, so a defect lowers its conductivity by a larger share.", "The pure crystal's own force constants and scattering rates were calculated once beforehand, in 1,491 core-hours, which the runs below leave out.", "VASP prints its BRMIX warning once in a charged cell's first, rough run, since that starts from neutral atoms' density. That one is harmless."]}, "run_times": ["r²SCAN relaxation in VASP (63 atoms): 604 s on 16 vCPUs (Intel Xeon).", "r²SCAN force constants in VASP, 2 runs (63 atoms): 2,358 to 2,533 s each on 16 vCPUs (AMD EPYC, Intel Xeon).", "the change in the force constants, and the supercell's stability, 4 runs: 2 s each on 4 vCPUs (AMD EPYC, Intel Xeon).", "r²SCAN relaxation in VASP (175 atoms): 1,338 s on 32 vCPUs (Intel Xeon).", "r²SCAN force constants in VASP, 4 runs (175 atoms): 2,314 to 3,337 s each on 32 vCPUs (AMD EPYC).", "the T-matrix, and the Boltzmann equation in phono3py, 3 runs: 192 to 290 s each on 16 vCPUs (AMD EPYC, Intel Xeon).", "the scattering's phase shifts, for any resonances, 3 runs: 76 to 82 s each on 16 vCPUs (AMD EPYC).", "HSE06 relaxation in VASP (63 atoms): 1,628 s on 16 vCPUs (AMD EPYC).", "HSE06 force constants in VASP, 5 runs (63 atoms): 2,595 to 10,257 s each on 16 vCPUs (AMD EPYC, Intel Xeon).", "PBEsol relaxation in VASP (63 atoms): 359 s on 16 vCPUs (AMD EPYC).", "PBEsol force constants in VASP (63 atoms): 1,886 s on 16 vCPUs (AMD EPYC)."]}